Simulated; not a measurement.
{"formula": "Li3Eu2NbN4", "space_group": "C2/c", "property": "effective masses", "method": {"name": "r²SCAN without spin–orbit coupling or phonons, as the bare bands' conductivity masses, averaged over each edge's carriers at 300 K", "program": "The DFT code and BoltzTraP2 26.3.1", "known_error": "We have no test on magnets or on bands as narrow as its holes', whose masses depend strongly on the functional, and whose real carriers often hop as small polarons."}, "notes": ["A carrier's mass is the harmonic mean over directions.", "The distance to the next band is the least at one k-point, among the states within 0.1 eV of the edge.", "A density-of-states mass is that of one band with both spins which would hold as many carriers.", "Spin–orbit coupling on its heavy atoms can change the masses markedly.", "The moments are held in their order, which a real crystal may have lost at 300 K. Another order, even of nearly the same energy, can halve or double a heavy mass.", "r²SCAN puts europium's filled 4f states too high, so the holes here may be theirs where a real crystal's aren't.", "Coordinates of k are in the reciprocal axes of the conventional cell.", "The remaining notes are on the crystal's structure and ground state.", "r²SCAN can make the volume of a compound of divalent Eu 5% too small.", "r²SCAN puts europium's filled 4f states too high, so the real gap may be much wider than r²SCAN's.", "r²SCAN can choose the wrong magnetic order, or give one to a crystal that really has none."], "caution": "Some of these results are doubtful; see the notes after them.", "structure": {"cell": {"a": 10.573, "b": 5.542, "c": 10.929, "beta": 120.7}, "sites": [["Li", "4e", 0, 0.1417, 0.25], ["Li", "8f", 0.2019, 0.22, 0.5712], ["Eu", "8f", 0.1387, 0.2753, 0.099], ["Nb", "4e", 0, 0.6599, 0.25], ["N", "8f", 0.1049, 0.1293, 0.6859], ["N", "8f", 0.1244, 0.4457, 0.4071]], "relaxed_in": "r²SCAN", "starting_structure": "a calculated one from the Open Quantum Materials Database"}, "values": {"electron_mass_mₑ": 1.0, "electron_masses_by_direction_mₑ": {"at 10° from the normal to the bc plane": 0.88, "across that direction": 1.1}, "electron_density_of_states_mass_mₑ": 0.93, "effective_density_of_conduction_states_at_300_K_per_cm3": 2.2e+19, "conduction_bottom_at": "near k = (0.13, 0, −0.49)", "distance_to_the_next_conduction_band_of_its_spin_eV": 0.0, "distance_to_the_conduction_bottom_of_the_other_spin_eV": 0.32, "hole_mass_mₑ": 26, "hole_masses_by_direction_mₑ": {"at 8° from the normal to the ab plane": 22, "along b": 22, "at 8° from a": 42}, "hole_density_of_states_mass_mₑ": 18, "effective_density_of_valence_states_at_300_K_per_cm3": 1.9e+21, "valence_top_at": "near k = (0.33, 0.47, 0.11)", "distance_to_the_next_valence_band_of_its_spin_eV": 0.0, "distance_to_the_valence_top_of_the_other_spin_eV": 2.38}, "ground_state": {"method": "r²SCAN", "program": "dft", "energy_above_hull_meV_per_atom": 55, "magnetic_order": "ferromagnetic"}, "notes_on_the_results": {"notes": ["HSE06 puts the valence top at zone-boundary point k = (0.5, 0.5, 0), so the holes' masses may differ from these.", "The gap of these bands, 0.35 eV, is well under HSE06's, 1.73, so their edges may be other states than the real ones, or have other shapes.", "The remaining notes are on the crystal's structure and ground state.", "The crystal's relaxation moved far from the starting structure."]}, "run_times": {"this_property": ["r²SCAN single point with band energies, 7 runs (20 atoms, 144 k-points, spin-polarised): from 10 s (bands at 2 k-points) to 2.2 min (bands at 320 k-points) on 16 vCPUs, summing to 5.9 min.", "BoltzTraP2, band interpolation and Boltzmann transport (20 atoms, 33 bands, 645 irreducible k-points): 59 s on 4 vCPUs (AMD EPYC).", "Together these used 99 vCPU-minutes."]}}